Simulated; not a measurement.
{"formula": "Y5Ga2Sn2", "space_group": "Cmce", "property": "orbital make-up of the electronic states", "method": {"name": "r²SCAN, with Löwdin's projections of the states", "program": "our DFT code", "known_error": "In our tests on 61 crystals, our DFT code and VASP agreed within 0.05 eV on a centre and 1 point on a share nine times in ten, but another choice of orbitals often changes a share by 10 to 60% of itself, and typically moves a centre by 0.1 eV, or by 0.3 for an early metal's d and 0.7 for a metal's p."}, "notes": ["Our DFT code projects the states on free atoms' orbitals, made orthogonal by Löwdin's method, and our own script averages over energy, so counts and shares are approximate.", "A shell's centre is the mean energy of the middle 80% of its filled states, over all its element's atoms, and its marks are the means around their 10% and 90% points. Its count includes its share of the bonds, so a formally empty shell has one too.", "Energies are from the Fermi level, and states are counted down to −17 eV. A shell may have gaps between its marks, so its centre is a mean and needn't be a level. Weight in a distant band can pull a mark far out, and the centre too.", "Densities of states are of both spins, and are converged to about 5%, except beside narrow peaks and in dips. Those at the Fermi level are averaged over about 0.1 eV, so beside a steep edge they take in its tail.", "The rest of the states lies in shells that aren't named, such as most elements' outer s, or in no orbital, as between the atoms. Most metals' empty p shells aren't projected on, so their neighbours' counts and shares take in part of that weight.", "The d shell of Y is wide enough to take in part of the neighbours' states, so its weight in the filled states and at the Fermi level can be too high.", "These states are calculated without spin–orbit coupling, which would split Sn 5p."], "structure": {"cell": {"a": 15.46, "b": 7.97, "c": 7.856}, "sites": [["Y", "4a", 0, 0, 0], ["Y", "16g", 0.1331, 0.1756, 0.327], ["Ga", "8f", 0, 0.1192, 0.6201], ["Sn", "8d", 0.209, 0, 0]], "relaxed_in": "r²SCAN", "starting_structure": "a calculated one from the Alexandria database"}, "values": {"filled_shells": {"Y 4d": {"electrons_per_atom": 1.9, "centre_eV": -1.59, "lower_mark_eV": -5.7, "upper_mark_eV": -0.3}, "Ga 4s": {"electrons_per_atom": 1.2, "centre_eV": -6.0, "lower_mark_eV": -7.2, "upper_mark_eV": -3.9}, "Ga 4p": {"electrons_per_atom": 2.6, "centre_eV": -1.41, "lower_mark_eV": -4.1, "upper_mark_eV": -0.4}, "Sn 5s": {"electrons_per_atom": 1.4, "centre_eV": -7.11, "lower_mark_eV": -7.8, "upper_mark_eV": -5.4}, "Sn 5p": {"electrons_per_atom": 3.1, "centre_eV": -1.67, "lower_mark_eV": -3.0, "upper_mark_eV": -0.4}}, "states_at_the_fermi_level_per_eV_per_atom": 0.49, "mean_states_per_eV_per_atom_in_ranges_from_the_fermi_level": {"−1.5 to 0 eV": 0.91, "−0.3 to 0 eV": 0.74, "0 to 0.3 eV": 0.31, "0 to 1.5 eV": 0.63}, "shares_at_the_fermi_level_percent": {"Y 4d": 56, "Sn 5p": 24, "Ga 4p": 16, "Sn 5s": 1, "the rest": 3}, "states_at_the_fermi_level_per_eV_per_atom_of_its_element": {"Y 4d": 0.5, "Ga 4s": 0.009, "Ga 4p": 0.34, "Sn 5s": 0.014, "Sn 5p": 0.54}}, "ground_state": {"method": "r²SCAN", "program": "our DFT code", "energy_above_hull_meV_per_atom": 55, "magnetic_order": "none"}, "notes_on_the_results": {"notes": ["Within 1.5 eV of the Fermi level the density of states, per eV and atom and averaged over about 0.1 eV, is highest (1.19) at −0.55 eV. It stays above half of that from −1.83 to −0.08 eV, which reaches beyond those 1.5 eV. Within 1.5 eV of the Fermi level it is lowest (0.23) at +0.25 eV."]}, "run_times": {"this_property": ["Our DFT code, r²SCAN single point with density of states (18 atoms, 5×5×5 k-mesh, 900-point k-mesh for the density of states): 3.1 min on 16 vCPUs (Intel Xeon)."]}}